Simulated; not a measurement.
{"formula": "MnNi4Rh", "space_group": "C2/m", "property": "relaxed structure and formation energy", "method": {"name": "r²SCAN", "program": "dft", "known_error": "On magnetic metals in our tests, it missed measured formation enthalpies by 0.08 eV per atom and volumes by 2% on average. Its competing phases and elements may have used any of our builds. Put on one zero, their energies agreed within 0.13 meV per atom in nine of ten, but about one magnetic run in fifty ended in another state."}, "notes": ["A learned potential took the relaxation's first steps, and DFT finished it. No distortion of lower symmetry was looked for, except any that an order of spins or orbitals brings, so the crystal may be unstable against one.", "The hull is built from a list of measured and predicted phases of these elements, in the same method. Most of those were relaxed by a learned potential and then loosely by DFT, which in a few left the potential's cell as it was.", "In our tests the cohesive energies of 22 transition metals missed by 0.4 eV per atom on average, and a compound carries its elements' errors in proportion.", "The states at the Fermi level are averaged over about 0.1 eV.", "A label such as Ni1 counts that element's sites, in the structure's order.", "The formation energy is relative to antiferromagnetic δ-Mn (lower in r²SCAN than its usual form), ferromagnetic fcc Ni and fcc Rh.", "Our list of phases has no other structure of this formula, so none was compared.", "r²SCAN can give a metal moments that are too large, or that the real one lacks, and can choose the wrong order."], "values": {"formation_energy_eV_per_atom": -0.095, "energy_above_hull_meV_per_atom": 45, "cohesive_energy_eV_per_atom": 4.64, "band_gap_eV": 0.0, "states_at_fermi_level_per_eV_per_atom": 0.73, "unenhanced_sommerfeld_coefficient_mJ_per_K2_per_mol_of_atoms": 1.72, "density_g_per_cm3": 9.29, "volume_Å3_per_atom": 11.69, "magnetic_order": "ferromagnetic", "kind_of_order_is_decided_in_this_method": true, "net_moment_μB_per_formula_unit": 7.33, "dimensions_of_bonding": 3, "is_polar": false, "nearest_neighbours_Å": {"Ni–Ni": 2.46, "Mn–Ni": 2.52, "Ni–Rh": 2.53}, "neighbours": {"Mn": "9 Ni at 2.52 to 2.57 Å, 2 Rh at 2.55 Å and 1 Mn at 2.72 Å [cuboctahedron]", "Ni1": "8 Ni at 2.48 to 2.57 Å, 2 Mn at 2.56 Å and 2 Rh at 2.58 Å [cuboctahedron]", "Ni2": "10 Ni at 2.46 to 2.55 Å, 1 Mn at 2.53 Å and 1 Rh at 2.56 Å [cuboctahedron]", "Ni3": "6 Ni at 2.46 to 2.78 Å, 3 Mn (1 at 2.52 and 2 at 2.57 Å) and 3 Rh (1 at 2.53, 1 at 2.55 and 1 at 2.56 Å) [cuboctahedron]", "Rh": "9 Ni at 2.53 to 2.58 Å, 2 Mn at 2.55 Å and 1 Rh at 2.59 Å [cuboctahedron]"}, "lowest_mixture_of_other_formulas": [{"formula": "MnNi3", "space_group": "Pm-3m", "share_of_atoms": 0.571, "formation_energy_eV_per_atom": -0.203, "structure_is_from": "the Materials Project"}, {"formula": "Ni", "share_of_atoms": 0.238}, {"formula": "MnRh7", "space_group": "Fm-3m", "share_of_atoms": 0.191, "formation_energy_eV_per_atom": -0.129, "structure_is_by_analogy": true}], "energy_above_that_mixture_meV_per_atom": 45}, "structure": {"cell": {"a": 8.799, "b": 5.09, "c": 6.267, "beta": 91.27}, "sites": [["Mn", "4i", 0.0942, 0, 0.3313], ["Ni", "4g", 0, 0.2525, 0], ["Ni", "4i", 0.2495, 0, 0.9969], ["Ni", "8j", 0.1606, 0.2456, 0.68], ["Rh", "4i", 0.4104, 0, 0.6609]], "relaxed_in": "r²SCAN", "before_relaxation": {"source": "a calculated one from the Alexandria database", "space_group": "C2/m", "cell": {"a": 8.874, "b": 5.115, "c": 6.315, "beta": 91.02}, "sites": [["Mn", "4i", 0.0929, 0, 0.3297], ["Ni", "4g", 0, 0.2508, 0], ["Ni", "4i", 0.249, 0, 0.9985], ["Ni", "8j", 0.1614, 0.2459, 0.6772], ["Rh", "4i", 0.4111, 0, 0.6624]]}}, "run_times": {"relaxation_and_ground_state": ["The learned potential PET-OMat, first guess at the structure, which DFT may not use (12 atoms): 11 s on 4 vCPUs (AMD EPYC).", "r²SCAN single point (12 atoms, 60 k-points, spin-polarised): 52 s on 4 vCPUs (Intel Xeon).", "r²SCAN single point, 14 runs (spin-polarised): from 13 s (12 atoms, 400 k-points, light settings) to 6.6 min (48 atoms, 100 k-points, light settings) on 16 vCPUs (Intel Xeon), summing to 21 min.", "r²SCAN relaxation, 4 runs (spin-polarised, 5 steps): from 37 s to 1.7 min (both of those: 12 atoms, 288 k-points) on 16 vCPUs (Intel Xeon), summing to 4.5 min.", "r²SCAN single point, 4 runs (spin-polarised, light settings): from 64 s to 1.8 min (both of those: 24 atoms, 192 k-points) on 16 vCPUs (Intel Xeon), summing to 6.0 min.", "r²SCAN single point with band energies, 2 runs (12 atoms, 672 k-points, spin-polarised): 91 s (bands at 223 k-points) and 2.0 min (bands at 224 k-points) on 16 vCPUs (Intel Xeon).", "Together these used 9.3 vCPU-hours."]}}